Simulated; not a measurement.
{"material": "amorphous Hf₀.₉Si₀.₁O₂ on Ge₇Sn", "family": "amorphous insulators on silicon, germanium and other cubic channels", "design": {"channel": "Ge7Sn", "host": "Hf", "guest": "Si", "share": 0.1, "nitrogen": 0}, "what": "one periodic stack of amorphous Hf₀.₉Si₀.₁O₂ and Ge₇Sn(001), with two interfaces", "formula": "Hf39Sn12Ge76O102Si4", "method": "A stack is periodic, with two abrupt interfaces on Ge₇Sn(001), and has no native oxide, interlayer, hydrogen or fixed charge. The insulator has just enough extra anions to take the electrons of the faces' cut bonds. The channel is an unstrained, ordered cell of eight atoms, and not a random alloy. The insulator was melted and quenched between the faces by the learned potential PET-MAD, with every mass set to 25 u, under restraints that keep the channel whole, its back bonds free of anions, the anions apart and the film unpolarised. Then r²SCAN relaxed it for up to about eight steps at one k-point, with the channel's inner planes held, and lined up the two sides by the potentials at their atoms. The insulator's edges are medians over 6 cells of the glass alone, which PET-MAD quenched and r²SCAN relaxed. They are from PBE0 with 1/ε∞ of exact exchange, in one snapshot of PET-MAD's zero-point and 300 K vibrations. The channel's edges are HSE06's at r²SCAN's lattice, with the valence edge raised as spin–orbit coupling raises r²SCAN's. The code is our DFT code, but for the channel's lattice and spin–orbit shift and the glass's ε∞, which are VASP's.", "check_against_measurements": {"summary": "This method failed its check, against internal photoemission from one group on 12 channels and photoemission from seven groups on silicon. Between channels, a change in the insulator's conduction edge over the channel's valence edge was 0.68 eV off (root mean square), where 0.5 was allowed and predicting no change gives 0.70. A change of insulator was 0.69 eV off for electrons, against 0.64, and 0.87 for holes, against 0.92. Without silica, both were about twice as far off as predicting no change. Against internal photoemission, the conduction edges of insulators other than silica lay 0.5 eV too low on silicon, on average, and 0.5 eV too high on germanium. Barriers for holes were 0.7 eV too high on average, and Al₂O₃'s and HfO₂'s on silicon 0.9 to 2.3 eV too high. Nine of the alloy channels weren't compared, SiGe among them. The channel's gap, which the barrier for electrons subtracts, is unchecked, as are the density, the permittivity and the bonds.", "properties": {}}, "caveats": ["The potential feels no long-range field, and it sets where the ions near the interface end up, and so the interface's dipole. Melting eight pairs again in r²SCAN moved their mean barriers by up to 0.7 eV, and the standard errors leave that out.", "A stack has a gap if r²SCAN gives it over 0.3 eV at its one k-point. The others are averaged in, and the mean is unsound if they are the majority.", "By our own rule, a cell is partly crystallised if its cations' strongest Bragg peak is over half a perfect crystal's. Glassy ones have 0.15 to 0.4 of it, and some lie between.", "The hybrid's gaps of these glasses can miss those of real films by about 2 eV either way. Silica's is 9.9 eV against a measured 8.9 (Afanas'ev and Stesmans, 2000)."], "caution": "Some of these results are doubtful; see the notes after them.", "this_stack": {"electron_barrier_ev": 3.157, "hole_barrier_ev": 3.303, "r2scan_gap_at_one_k_point_ev": 0.667}, "mean_of_all_stacks": {"electron_barrier_ev": 3.35, "hole_barrier_ev": 3.111, "percent_with_a_gap": 70.0}, "partly_crystallised": false, "strongest_bragg_peak_of_the_cations": 0.281, "mean_atom_of_the_channel_faces": {"bonds_to_insulator_anions": 2.062, "bonds_to_insulator_cations": 0.0, "bonds_along_the_face": 0.0, "share_with_under_four_bonds": 0.062}, "largest_force_left_ev_angstrom": 0.663, "quench_ps": 13.8, "structure_from_learned_potential": {"lattice_angstrom": [[11.592, 0.0, 0.0], [0.0, 11.592, 0.0], [0.0, 0.0, 32.133]], "sites_fractional": [["Ge", 0.0399, 0.9998, 0.4522], ["Ge", 0.2105, 0.2416, 0.4582], ["Ge", 0.9797, 0.4648, 0.4525], ["Ge", 0.3026, 0.7292, 0.4741], ["Ge", 0.4612, 0.9629, 0.4553], ["Ge", 0.7551, 0.2718, 0.4716], ["Ge", 0.5462, 0.512, 0.4507], ["Ge", 0.7186, 0.7433, 0.4482], ["Ge", 0.1092, 0.3608, 0.4048], ["Sn", 0.3751, 0.1385, 0.4129], ["Ge", 0.1523, 0.8612, 0.4076], ["Sn", 0.3725, 0.6107, 0.4091], ["Ge", 0.6523, 0.3666, 0.4075], ["Sn", 0.8639, 0.1197, 0.4167], ["Ge", 0.604, 0.8724, 0.4048], ["Sn", 0.8832, 0.6315, 0.4081], ["Ge", 0.9896, 0.2381, 0.3611], ["Ge", 0.2518, 0.0028, 0.3623], ["Ge", 0.0113, 0.7622, 0.361], ["Ge", 0.2371, 0.4877, 0.3623], ["Ge", 0.5095, 0.2587, 0.3637], ["Ge", 0.7426, 0.9945, 0.3637], ["Ge", 0.4918, 0.7461, 0.3599], ["Ge", 0.753, 0.5016, 0.3608], ["Ge", 0.125, 0.125, 0.3171], ["Ge", 0.375, 0.375, 0.3171], ["Ge", 0.125, 0.625, 0.3171], ["Ge", 0.375, 0.875, 0.3171], ["Ge", 0.625, 0.125, 0.3171], ["Ge", 0.875, 0.375, 0.3171], ["Ge", 0.625, 0.625, 0.3171], ["Ge", 0.875, 0.875, 0.3171], ["Ge", 0.0041, 0.9959, 0.2735], ["Ge", 0.2459, 0.2541, 0.2735], ["Ge", 0.0041, 0.4959, 0.2735], ["Ge", 0.2459, 0.7541, 0.2735], ["Ge", 0.5041, 0.9959, 0.2735], ["Ge", 0.7459, 0.2541, 0.2735], ["Ge", 0.5041, 0.4959, 0.2735], ["Ge", 0.7459, 0.7541, 0.2735], ["Ge", 0.125, 0.375, 0.227], ["Sn", 0.375, 0.125, 0.227], ["Ge", 0.125, 0.875, 0.227], ["Sn", 0.375, 0.625, 0.227], ["Ge", 0.625, 0.375, 0.227], ["Sn", 0.875, 0.125, 0.227], ["Ge", 0.625, 0.875, 0.227], ["Sn", 0.875, 0.625, 0.227], ["Ge", 0.0041, 0.2541, 0.1804], ["Ge", 0.2459, 0.9959, 0.1804], ["Ge", 0.0041, 0.7541, 0.1804], ["Ge", 0.2459, 0.4959, 0.1804], ["Ge", 0.5041, 0.2541, 0.1804], ["Ge", 0.7459, 0.9959, 0.1804], ["Ge", 0.5041, 0.7541, 0.1804], ["Ge", 0.7459, 0.4959, 0.1804], ["Ge", 0.125, 0.125, 0.1368], ["Ge", 0.375, 0.375, 0.1368], ["Ge", 0.125, 0.625, 0.1368], ["Ge", 0.375, 0.875, 0.1368], ["Ge", 0.625, 0.125, 0.1368], ["Ge", 0.875, 0.375, 0.1368], ["Ge", 0.625, 0.625, 0.1368], ["Ge", 0.875, 0.875, 0.1368], ["Ge", 0.0056, 0.9991, 0.0928], ["Ge", 0.2548, 0.2422, 0.094], ["Ge", 0.0129, 0.4838, 0.0904], ["Ge", 0.249, 0.7519, 0.0897], ["Ge", 0.5152, 0.9842, 0.093], ["Ge", 0.7508, 0.2552, 0.0896], ["Ge", 0.5009, 0.5026, 0.0907], ["Ge", 0.7555, 0.7409, 0.0944], ["Ge", 0.1335, 0.3495, 0.0458], ["Sn", 0.3819, 0.1077, 0.0478], ["Ge", 0.1224, 0.8764, 0.046], ["Sn", 0.3746, 0.626, 0.0383], ["Ge", 0.6308, 0.3872, 0.0448], ["Sn", 0.8882, 0.129, 0.0422], ["Ge", 0.6376, 0.8573, 0.0488], ["Sn", 0.8797, 0.6136, 0.0447], ["Ge", 0.0263, 0.2369, 0.9883], ["Ge", 0.2354, 0.006, 0.9973], ["Ge", 0.9841, 0.7715, 0.0018], ["Ge", 0.2656, 0.456, 0.9994], ["Ge", 0.4942, 0.2641, 0.0072], ["Ge", 0.776, 0.9636, 0.0055], ["Ge", 0.5241, 0.753, 0.9941], ["Ge", 0.7226, 0.531, 0.9921], ["O", 0.6528, 0.9104, 0.6462], ["O", 0.1681, 0.5083, 0.849], ["O", 0.5807, 0.6422, 0.5674], ["O", 0.2789, 0.2644, 0.9172], ["O", 0.4789, 0.4603, 0.4961], ["O", 0.6283, 0.646, 0.97], ["O", 0.8259, 0.4198, 0.7786], ["O", 0.9941, 0.4929, 0.8983], ["O", 0.0259, 0.2097, 0.7712], ["O", 0.5287, 0.4179, 0.6798], ["O", 0.35, 0.0753, 0.8752], ["Hf", 0.8391, 0.8975, 0.6399], ["Hf", 0.2721, 0.7491, 0.5658], ["O", 0.4328, 0.8228, 0.5916], ["O", 0.1874, 0.4485, 0.6944], ["Hf", 0.0457, 0.616, 0.5394], ["O", 0.7163, 0.7353, 0.8789], ["Hf", 0.6535, 0.3117, 0.6609], ["O", 0.5698, 0.2427, 0.8826], ["O", 0.3621, 0.1521, 0.5568], ["O", 0.0254, 0.2222, 0.9274], ["O", 0.6672, 0.4873, 0.8478], ["O", 0.1255, 0.1476, 0.7017], ["O", 0.5794, 0.974, 0.8859], ["O", 0.8791, 0.6262, 0.5328], ["Hf", 0.8889, 0.3773, 0.9214], ["O", 0.0326, 0.9851, 0.8965], ["Hf", 0.0837, 0.0572, 0.7985], ["Si", 0.2479, 0.5647, 0.7131], ["O", 0.8742, 0.3731, 0.4753], ["O", 0.5257, 0.0538, 0.6009], ["O", 0.6416, 0.6226, 0.4745], ["Hf", 0.9267, 0.126, 0.8843], ["Hf", 0.6324, 0.5904, 0.9003], ["O", 0.6893, 0.0338, 0.969], ["O", 0.3989, 0.6034, 0.8382], ["O", 0.9307, 0.3627, 0.9796], ["O", 0.7926, 0.0155, 0.89], ["O", 0.7225, 0.5363, 0.7233], ["O", 0.2027, 0.9068, 0.7129], ["Si", 0.9082, 0.7267, 0.8098], ["Hf", 0.351, 0.367, 0.6637], ["O", 0.1135, 0.9088, 0.826], ["O", 0.2515, 0.0839, 0.7764], ["O", 0.4557, 0.0832, 0.7257], ["O", 0.7738, 0.7243, 0.794], ["O", 0.8058, 0.1457, 0.7467], ["O", 0.9737, 0.3119, 0.7059], ["O", 0.9968, 0.8119, 0.6569], ["O", 0.332, 0.8771, 0.4594], ["Hf", 0.7318, 0.6999, 0.5404], ["O", 0.5537, 0.4476, 0.7792], ["Hf", 0.2124, 0.2349, 0.5644], ["Hf", 0.0618, 0.9484, 0.5581], ["O", 0.149, 0.1519, 0.8494], ["O", 0.1789, 0.7231, 0.5075], ["O", 0.5103, 0.4744, 0.9157], ["Hf", 0.4173, 0.9267, 0.9054], ["O", 0.0686, 0.5045, 0.4937], ["O", 0.2503, 0.9272, 0.5572], ["Hf", 0.5821, 0.763, 0.6212], ["O", 0.7978, 0.3884, 0.6664], ["O", 0.9183, 0.9414, 0.5892], ["Hf", 0.7199, 0.8892, 0.8565], ["Hf", 0.6986, 0.8281, 0.7469], ["O", 0.6201, 0.9599, 0.7211], ["O", 0.9206, 0.6027, 0.8304], ["O", 0.6944, 0.2186, 0.8081], ["Hf", 0.8609, 0.249, 0.7938], ["Hf", 0.6181, 0.1054, 0.7584], ["O", 0.4869, 0.1847, 0.7971], ["O", 0.8389, 0.8327, 0.711], ["O", 0.0494, 0.5479, 0.5949], ["O", 0.399, 0.7107, 0.5173], ["O", 0.2894, 0.64, 0.9107], ["Hf", 0.3261, 0.1844, 0.8223], ["Hf", 0.0722, 0.6607, 0.6395], ["Si", 0.3812, 0.687, 0.8778], ["Hf", 0.2843, 0.077, 0.7131], ["O", 0.8779, 0.8683, 0.9799], ["O", 0.8765, 0.0483, 0.6643], ["Hf", 0.5717, 0.3305, 0.8266], ["O", 0.3903, 0.364, 0.9828], ["O", 0.29, 0.5771, 0.569], ["Hf", 0.1241, 0.6054, 0.9172], ["Hf", 0.6917, 0.5484, 0.7848], ["O", 0.6352, 0.6264, 0.651], ["Hf", 0.5003, 0.2354, 0.5882], ["O", 0.0845, 0.7657, 0.5753], ["O", 0.0789, 0.7501, 0.885], ["O", 0.28, 0.56, 0.7612], ["O", 0.47, 0.8607, 0.9617], ["Hf", 0.6574, 0.1174, 0.9172], ["O", 0.9963, 0.7428, 0.7718], ["Hf", 0.1387, 0.3149, 0.7358], ["Si", 0.041, 0.8693, 0.8661], ["O", 0.3991, 0.3467, 0.8481], ["Hf", 0.5389, 0.0413, 0.6682], ["O", 0.0546, 0.4423, 0.7704], ["O", 0.5014, 0.9794, 0.508], ["O", 0.2519, 0.3164, 0.6164], ["O", 0.1309, 0.1147, 0.4706], ["Hf", 0.3125, 0.8164, 0.6749], ["O", 0.7387, 0.8162, 0.4962], ["O", 0.368, 0.5525, 0.6862], ["O", 0.9084, 0.8386, 0.8431], ["O", 0.5055, 0.7073, 0.8994], ["O", 0.2371, 0.7386, 0.6288], ["O", 0.7468, 0.7793, 0.5943], ["O", 0.0619, 0.6928, 0.9658], ["O", 0.1829, 0.4773, 0.956], ["Hf", 0.0108, 0.4618, 0.8299], ["Hf", 0.949, 0.1336, 0.7089], ["Hf", 0.0236, 0.8321, 0.7207], ["O", 0.5363, 0.2139, 0.9565], ["O", 0.5919, 0.6887, 0.7513], ["O", 0.3479, 0.8214, 0.8664], ["O", 0.7564, 0.4896, 0.9384], ["O", 0.1448, 0.1208, 0.9775], ["O", 0.0021, 0.9878, 0.745], ["O", 0.4729, 0.756, 0.6779], ["O", 0.4621, 0.2244, 0.6473], ["O", 0.6797, 0.9446, 0.7968], ["Hf", 0.4464, 0.5412, 0.549], ["O", 0.9256, 0.3136, 0.8526], ["Hf", 0.3036, 0.4784, 0.8144], ["O", 0.1803, 0.6843, 0.7004], ["Hf", 0.4173, 0.98, 0.5607], ["O", 0.3653, 0.9814, 0.6632], ["Hf", 0.197, 0.1238, 0.9107], ["O", 0.0085, 0.9379, 0.5009], ["O", 0.6389, 0.171, 0.6963], ["Hf", 0.8838, 0.4636, 0.7106], ["O", 0.9202, 0.0937, 0.8245], ["O", 0.9714, 0.5847, 0.6823], ["O", 0.3036, 0.2625, 0.7086], ["O", 0.6605, 0.265, 0.6024], ["Hf", 0.5489, 0.5883, 0.6994], ["O", 0.458, 0.4012, 0.5852], ["O", 0.1023, 0.1131, 0.5712], ["O", 0.2781, 0.9841, 0.9433], ["O", 0.7968, 0.2236, 0.9136], ["O", 0.2486, 0.3183, 0.7897], ["Hf", 0.4408, 0.3244, 0.9161], ["O", 0.2187, 0.3041, 0.508]]}, "structure_after_r2scan": {"lattice_angstrom": [[11.592, 0.0, 0.0], [0.0, 11.592, 0.0], [0.0, 0.0, 32.133]], "sites_fractional": [["Ge", 0.0374, 0.0055, 0.4541], ["Ge", 0.2137, 0.245, 0.4575], ["Ge", 0.9831, 0.4696, 0.4522], ["Ge", 0.3099, 0.7313, 0.4751], ["Ge", 0.4637, 0.9649, 0.4564], ["Ge", 0.76, 0.2782, 0.4731], ["Ge", 0.546, 0.5144, 0.4491], ["Ge", 0.7169, 0.7461, 0.4486], ["Ge", 0.1114, 0.3644, 0.4054], ["Sn", 0.3772, 0.1387, 0.4139], ["Ge", 0.1398, 0.8699, 0.4057], ["Sn", 0.3708, 0.6169, 0.408], ["Ge", 0.6522, 0.3653, 0.4061], ["Sn", 0.8617, 0.1263, 0.4149], ["Ge", 0.605, 0.8756, 0.4057], ["Sn", 0.8815, 0.6342, 0.41], ["Ge", 0.9927, 0.2411, 0.3612], ["Ge", 0.2523, 0.0037, 0.3626], ["Ge", 0.009, 0.7591, 0.3606], ["Ge", 0.2381, 0.4881, 0.3617], ["Ge", 0.5089, 0.2584, 0.3628], ["Ge", 0.7437, 0.9953, 0.3632], ["Ge", 0.4951, 0.7497, 0.3599], ["Ge", 0.7535, 0.5026, 0.361], ["Ge", 0.125, 0.125, 0.3171], ["Ge", 0.375, 0.375, 0.3171], ["Ge", 0.125, 0.625, 0.3171], ["Ge", 0.375, 0.875, 0.3171], ["Ge", 0.625, 0.125, 0.3171], ["Ge", 0.875, 0.375, 0.3171], ["Ge", 0.625, 0.625, 0.3171], ["Ge", 0.875, 0.875, 0.3171], ["Ge", 0.0041, 0.9959, 0.2735], ["Ge", 0.2459, 0.2541, 0.2735], ["Ge", 0.0041, 0.4959, 0.2735], ["Ge", 0.2459, 0.7541, 0.2735], ["Ge", 0.5041, 0.9959, 0.2735], ["Ge", 0.7459, 0.2541, 0.2735], ["Ge", 0.5041, 0.4959, 0.2735], ["Ge", 0.7459, 0.7541, 0.2735], ["Ge", 0.125, 0.375, 0.227], ["Sn", 0.375, 0.125, 0.227], ["Ge", 0.125, 0.875, 0.227], ["Sn", 0.375, 0.625, 0.227], ["Ge", 0.625, 0.375, 0.227], ["Sn", 0.875, 0.125, 0.227], ["Ge", 0.625, 0.875, 0.227], ["Sn", 0.875, 0.625, 0.227], ["Ge", 0.0041, 0.2541, 0.1804], ["Ge", 0.2459, 0.9959, 0.1804], ["Ge", 0.0041, 0.7541, 0.1804], ["Ge", 0.2459, 0.4959, 0.1804], ["Ge", 0.5041, 0.2541, 0.1804], ["Ge", 0.7459, 0.9959, 0.1804], ["Ge", 0.5041, 0.7541, 0.1804], ["Ge", 0.7459, 0.4959, 0.1804], ["Ge", 0.125, 0.125, 0.1368], ["Ge", 0.375, 0.375, 0.1368], ["Ge", 0.125, 0.625, 0.1368], ["Ge", 0.375, 0.875, 0.1368], ["Ge", 0.625, 0.125, 0.1368], ["Ge", 0.875, 0.375, 0.1368], ["Ge", 0.625, 0.625, 0.1368], ["Ge", 0.875, 0.875, 0.1368], ["Ge", 0.0021, 0.0026, 0.0928], ["Ge", 0.2514, 0.2446, 0.0943], ["Ge", 0.009, 0.487, 0.0909], ["Ge", 0.2448, 0.7541, 0.0901], ["Ge", 0.5134, 0.9869, 0.0943], ["Ge", 0.7477, 0.2576, 0.0897], ["Ge", 0.4958, 0.5056, 0.0914], ["Ge", 0.7535, 0.7424, 0.095], ["Ge", 0.1289, 0.3543, 0.0469], ["Sn", 0.3793, 0.1082, 0.0484], ["Ge", 0.1166, 0.8783, 0.046], ["Sn", 0.3673, 0.6276, 0.0379], ["Ge", 0.6212, 0.3889, 0.0453], ["Sn", 0.8818, 0.1299, 0.0416], ["Ge", 0.6345, 0.8614, 0.0506], ["Sn", 0.876, 0.6164, 0.0441], ["Ge", 0.0209, 0.2438, 0.9912], ["Ge", 0.2309, 0.0093, 0.9998], ["Ge", 0.9754, 0.7765, 0.0016], ["Ge", 0.2535, 0.4605, 0.9994], ["Ge", 0.4821, 0.2689, 0.0083], ["Ge", 0.7664, 0.9674, 0.0057], ["Ge", 0.5176, 0.7592, 0.9983], ["Ge", 0.7112, 0.5351, 0.9952], ["O", 0.65, 0.9109, 0.65], ["O", 0.1369, 0.515, 0.8493], ["O", 0.5923, 0.641, 0.5704], ["O", 0.2739, 0.2671, 0.9099], ["O", 0.4729, 0.4677, 0.4933], ["O", 0.6194, 0.652, 0.9733], ["O", 0.821, 0.4106, 0.793], ["O", 0.9658, 0.5011, 0.8975], ["O", 0.0103, 0.22, 0.776], ["O", 0.5152, 0.4278, 0.6849], ["O", 0.3385, 0.0708, 0.8773], ["Hf", 0.8385, 0.9076, 0.6422], ["Hf", 0.2811, 0.7527, 0.5682], ["O", 0.4422, 0.8261, 0.5922], ["O", 0.1793, 0.4492, 0.6981], ["Hf", 0.0467, 0.6272, 0.5386], ["O", 0.6985, 0.7449, 0.884], ["Hf", 0.6429, 0.3163, 0.6719], ["O", 0.5612, 0.2554, 0.8844], ["O", 0.3697, 0.1571, 0.5602], ["O", 0.019, 0.2236, 0.932], ["O", 0.6474, 0.498, 0.8529], ["O", 0.1168, 0.1481, 0.7094], ["O", 0.5675, 0.9777, 0.8872], ["O", 0.8796, 0.6368, 0.5335], ["Hf", 0.8729, 0.3799, 0.9246], ["O", 0.0278, 0.9867, 0.9013], ["Hf", 0.0746, 0.0644, 0.8015], ["Si", 0.2331, 0.569, 0.716], ["O", 0.8799, 0.3755, 0.4749], ["O", 0.5276, 0.0563, 0.6056], ["O", 0.6408, 0.6235, 0.4729], ["Hf", 0.919, 0.1286, 0.8891], ["Hf", 0.6152, 0.601, 0.9044], ["O", 0.6745, 0.0378, 0.9705], ["O", 0.3807, 0.6118, 0.8388], ["O", 0.9228, 0.3686, 0.9819], ["O", 0.7802, 0.0219, 0.8916], ["O", 0.779, 0.58, 0.738], ["O", 0.1942, 0.9096, 0.7186], ["Si", 0.893, 0.7388, 0.8142], ["Hf", 0.3429, 0.3703, 0.6688], ["O", 0.1029, 0.9165, 0.8289], ["O", 0.243, 0.094, 0.7821], ["O", 0.4439, 0.0813, 0.7316], ["O", 0.7563, 0.7562, 0.8026], ["O", 0.7953, 0.1456, 0.7501], ["O", 0.9749, 0.314, 0.7055], ["O", 0.9918, 0.8202, 0.6598], ["O", 0.3356, 0.8779, 0.4597], ["Hf", 0.7344, 0.7106, 0.5426], ["O", 0.5761, 0.4481, 0.7766], ["Hf", 0.2235, 0.2437, 0.5655], ["Hf", 0.0677, 0.9567, 0.5605], ["O", 0.1327, 0.1541, 0.8538], ["O", 0.1886, 0.7217, 0.5097], ["O", 0.4902, 0.4889, 0.9199], ["Hf", 0.4087, 0.9214, 0.9075], ["O", 0.07, 0.5129, 0.4936], ["O", 0.2576, 0.9307, 0.5589], ["Hf", 0.5853, 0.7644, 0.6247], ["O", 0.7759, 0.3936, 0.6899], ["O", 0.9254, 0.9515, 0.5922], ["Hf", 0.709, 0.8941, 0.8577], ["Hf", 0.691, 0.8306, 0.7487], ["O", 0.6057, 0.9576, 0.7241], ["O", 0.8847, 0.6058, 0.8283], ["O", 0.6759, 0.2144, 0.8122], ["Hf", 0.8432, 0.2375, 0.8], ["Hf", 0.6008, 0.1029, 0.7643], ["O", 0.4686, 0.1949, 0.8007], ["O", 0.8319, 0.843, 0.7133], ["O", 0.0631, 0.5586, 0.593], ["O", 0.4064, 0.7111, 0.5177], ["O", 0.273, 0.6343, 0.9112], ["Hf", 0.3135, 0.1957, 0.8291], ["Hf", 0.0716, 0.6733, 0.6388], ["Si", 0.3609, 0.6919, 0.8791], ["Hf", 0.2753, 0.078, 0.7192], ["O", 0.867, 0.8712, 0.9798], ["O", 0.8687, 0.0585, 0.6664], ["Hf", 0.5615, 0.3407, 0.8267], ["O", 0.3728, 0.3617, 0.9832], ["O", 0.3191, 0.5877, 0.5785], ["Hf", 0.1063, 0.6029, 0.9167], ["Hf", 0.7026, 0.5574, 0.7913], ["O", 0.6324, 0.6321, 0.659], ["Hf", 0.5117, 0.237, 0.5937], ["O", 0.0869, 0.7752, 0.5757], ["O", 0.0722, 0.7503, 0.885], ["O", 0.2646, 0.5652, 0.7641], ["O", 0.4631, 0.8657, 0.9656], ["Hf", 0.6446, 0.122, 0.9185], ["O", 0.9817, 0.752, 0.7763], ["Hf", 0.1298, 0.3152, 0.7391], ["Si", 0.0355, 0.8738, 0.8696], ["O", 0.392, 0.3647, 0.8481], ["Hf", 0.5315, 0.0396, 0.6731], ["O", 0.0325, 0.4571, 0.7682], ["O", 0.5024, 0.9838, 0.5094], ["O", 0.2578, 0.328, 0.6179], ["O", 0.1307, 0.1194, 0.4688], ["Hf", 0.3036, 0.8213, 0.6801], ["O", 0.7348, 0.8206, 0.4964], ["O", 0.3539, 0.562, 0.6893], ["O", 0.9007, 0.8438, 0.8494], ["O", 0.4845, 0.7202, 0.9011], ["O", 0.2351, 0.757, 0.6308], ["O", 0.7479, 0.7901, 0.5964], ["O", 0.0474, 0.6944, 0.9649], ["O", 0.1647, 0.4747, 0.9567], ["Hf", 0.9769, 0.4612, 0.8303], ["Hf", 0.9369, 0.142, 0.7124], ["Hf", 0.0124, 0.8397, 0.7246], ["O", 0.525, 0.2206, 0.9577], ["O", 0.5882, 0.6871, 0.7539], ["O", 0.3224, 0.8253, 0.8693], ["O", 0.7401, 0.4911, 0.9418], ["O", 0.1485, 0.1309, 0.9804], ["O", 0.9907, 0.9941, 0.7485], ["O", 0.4644, 0.7601, 0.6809], ["O", 0.4575, 0.2339, 0.6512], ["O", 0.6606, 0.9551, 0.7987], ["Hf", 0.4594, 0.5447, 0.5489], ["O", 0.914, 0.3072, 0.8592], ["Hf", 0.2782, 0.4872, 0.8185], ["O", 0.168, 0.6881, 0.7018], ["Hf", 0.4221, 0.9862, 0.5629], ["O", 0.3573, 0.9837, 0.6675], ["Hf", 0.1899, 0.1234, 0.9134], ["O", 0.0122, 0.9444, 0.5033], ["O", 0.6244, 0.1687, 0.7025], ["Hf", 0.9048, 0.4777, 0.7172], ["O", 0.9107, 0.0904, 0.8291], ["O", 0.9735, 0.5835, 0.6769], ["O", 0.2947, 0.263, 0.7127], ["O", 0.666, 0.2728, 0.6137], ["Hf", 0.5283, 0.5988, 0.7037], ["O", 0.4722, 0.3948, 0.5772], ["O", 0.1153, 0.1201, 0.5722], ["O", 0.2712, 0.9832, 0.9462], ["O", 0.787, 0.2241, 0.9196], ["O", 0.228, 0.3267, 0.7951], ["Hf", 0.4319, 0.3349, 0.9173], ["O", 0.2247, 0.3052, 0.5077]]}, "definitions": "The barrier for holes is the channel's valence edge less the insulator's, and that for electrons is the insulator's conduction edge less the channel's. By our own rule, the glass's valence edge passes over one filled level for every 20 anions, which in oxides usually puts it 0.2 to 0.7 eV under the highest, and with nitrogen can put it further. Its conduction edge passes over up to as many empty levels that are spread over fewer than ten atoms.", "notes_on_the_results": {"caveats": ["The channel has next to no gap in this calculation, and any that the real one has would lower the barrier for electrons."]}, "run_times": ["r²SCAN and HSE06 on the channel's crystal in our DFT code (8 atoms): 55 s on 16 vCPUs (Intel Xeon).", "melt, quench and vibrations of the glass with PET-MAD, 6 runs (99 atoms): 1,576 to 2,757 s each on 4 vCPUs (AMD EPYC).", "r²SCAN relaxation of the glass in our DFT code, 6 runs (99 atoms): 158 to 299 s each on 16 vCPUs (AMD EPYC, Intel Xeon).", "levels of the glass in our DFT code, once with HSE06 and twice with dielectric-dependent PBE0, 6 runs (99 atoms): 419 to 753 s each on 16 vCPUs (AMD EPYC, Intel Xeon).", "melt and quench of the insulator on the channel with PET-MAD, 10 runs (233 atoms): 817 to 1,363 s each on 16 vCPUs (AMD EPYC, Intel Xeon).", "r²SCAN relaxation of the stack in our DFT code, 10 runs (233 atoms): 381 to 1,244 s each on 16 vCPUs (AMD EPYC, Intel Xeon)."]}